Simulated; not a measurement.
{"formula": "CaFe2I8", "space_group": "C2/m", "property": "relaxed structure and formation energy", "method": {"name": "r²SCAN+U+rVV10 (U = 2.5 eV on Fe)", "program": "our DFT code", "known_error": "On oxides and halides with a U in our tests, it missed measured formation enthalpies by 0.03 eV per atom and volumes by 2% on average. Its competing phases and elements may have used any of our builds. Put on one zero, their energies agreed within 0.13 meV per atom in nine of ten, but about one magnetic run in fifty ended in another state."}, "notes": ["A learned potential took the relaxation's first steps, and DFT finished it. No distortion of lower symmetry was looked for, except any that an order of spins or orbitals brings, so the crystal may be unstable against one.", "The values with spin–orbit coupling rest on a further run, with no atom moved and the spins started along c. All the others leave it out. In our tests on six compounds, our DFT code and VASP differed by 0.01 eV per atom on average in the coupling's effect on the formation energy.", "The hull is built from a list of measured and predicted phases of these elements, in the same method. Most of those were relaxed by a learned potential and then loosely by DFT, which in a few left the potential's cell as it was.", "The energies of the metals with a U, and of O₂, F₂ and Cl₂, each have a shift that is fitted to measured formation enthalpies.", "A label such as I1 counts that element's sites, in the structure's order.", "The formation energy is relative to fcc Ca, Fe's fitted energy and solid I₂.", "Its gap is called direct or indirect in the zone of the magnetic cell, which is twice as large as the crystal's primitive cell and folds its bands.", "In our tests on five chlorides and bromides, the gap in r²SCAN with a U was up to 1.5 eV too narrow.", "With spin–orbit coupling a gap in r²SCAN+U+rVV10 is usually too narrow, so it needn't be nearer the real one than the gap without.", "r²SCAN+U+rVV10 can choose the wrong magnetic order, or give one to a crystal that really has none."], "caution": "Some of these results are doubtful; see the notes after them.", "structure": {"cell": {"a": 14.967, "b": 8.556, "c": 7.015, "beta": 93.49}, "sites": [["Ca", "2a", 0, 0, 0], ["Fe", "4i", 0.1756, 0, 0.6275], ["I", "4i", 0.1777, 0, 0.2609], ["I", "4i", 0.3352, 0, 0.7579], ["I", "8j", 0.0894, 0.2424, 0.7423]], "relaxed_in": "r²SCAN+U+rVV10 (U = 2.5 eV on Fe)", "before_relaxation": {"source": "a calculated one from the Alexandria database", "space_group": "C2/m", "cell": {"a": 13.541, "b": 11.566, "c": 7.112, "beta": 95.91}, "sites": [["Ca", "2a", 0, 0, 0], ["Fe", "4i", 0.1983, 0, 0.6505], ["I", "4i", 0.1978, 0, 0.2881], ["I", "4i", 0.3764, 0, 0.7845], ["I", "8j", 0.1071, 0.1808, 0.7612]]}}, "values": {"formation_energy_eV_per_atom": -0.656, "energy_above_hull_meV_per_atom": 84, "band_gap_eV": 1.4, "gap_is_direct": false, "least_direct_gap_eV": 1.44, "density_g_per_cm3": 4.32, "volume_Å3_per_atom": 40.76, "magnetic_order": "antiferromagnetic", "kind_of_order_is_decided_in_this_method": true, "net_moment_μB_per_formula_unit": 0.0, "formation_energy_with_spin_orbit_eV_per_atom": -0.645, "band_gap_with_spin_orbit_eV": 1.27, "dimensions_of_bonding": 1, "is_polar": false, "nearest_neighbours_Å": {"Fe–I": 2.51, "Ca–I": 3.11}, "neighbours": {"Ca": "6 I (4 at 3.11 and 2 at 3.14 Å) [CaI₆ octahedron, angles 84 to 96°]", "Fe": "4 I (1 at 2.51, 1 at 2.57 and 2 at 2.60 Å) [FeI₄ tetrahedron]", "I1": "1 Fe at 2.57 Å and 1 Ca at 3.14 Å", "I2": "1 Fe at 2.51 Å", "I3": "1 Fe at 2.60 Å and 1 Ca at 3.11 Å"}, "shortest_distances_of_other_pairs_Å": {"Ca–Fe": 3.82}, "lowest_mixture_of_other_formulas": [{"formula": "FeI2", "space_group": "C2/m", "share_of_atoms": 0.545, "formation_energy_eV_per_atom": -0.431, "structure_is_from": "the Materials Project"}, {"formula": "CaI2", "space_group": "P-3m1", "share_of_atoms": 0.273, "formation_energy_eV_per_atom": -1.849, "structure_is_from": "the Materials Project"}, {"formula": "I2", "share_of_atoms": 0.182}], "energy_above_that_mixture_meV_per_atom": 84}, "notes_on_the_results": {"notes": ["The crystal's relaxation moved far from the starting structure.", "Through its 6 I, Ca shares edges with 2 Fe, and corners with 2 Fe. Through its 4 I, Fe shares an edge with 1 Ca, and a corner with 1 Ca.", "The strongest bonds, judged by their lengths, form chains, and the shortest contact between those is I–I at 4.13 Å.", "Another structure of this formula, one from Alexandria in space group C2/m too, lies 1 meV per atom above the crystal, which counts as a tie, and has nearly the same volume.", "Occupations of the d shells' natural orbitals, out of 1 for each spin, with U = 2.5 eV on Fe: Fe, majority 1.00 × 5 and minority 0.34, 0.32, 0.27, 0.13, 0.10.", "Its band edges weren't searched for again with spin–orbit coupling, so its gap with that may be too wide."]}, "run_times": {"relaxation_and_ground_state": ["The learned potential PET-OMat, first guess at the structure, which DFT may not use (11 atoms): 12 s on 4 vCPUs (AMD EPYC).", "Our DFT code, r²SCAN+U+rVV10 single point, 7 runs (11 atoms): from 20 s (18 k-points, light settings) to 49 s (24 k-points, spin-polarised) on 4 vCPUs (Intel Xeon), summing to 3.4 min.", "Our DFT code, r²SCAN+U+rVV10 single point, 19 runs (spin-polarised, light settings): from 8 s (22 atoms, 9 k-points) to 34 s (22 atoms, 18 k-points) on 16 vCPUs, summing to 5.2 min.", "Our DFT code, r²SCAN+U+rVV10 relaxation, 5 runs (spin-polarised): from 15 s (11 atoms, 24 k-points, 2 steps) to 55 s (22 atoms, 48 k-points, 5 steps) on 16 vCPUs, summing to 2.7 min.", "Our DFT code, r²SCAN+U+rVV10 single point with band energies, 3 runs (22 atoms, spin-polarised): from 38 s (8 k-points, bands at 10 k-points) to 3.2 min (48 k-points, bands at 38 k-points) on 16 vCPUs, summing to 5.7 min.", "Our DFT code, r²SCAN+U+rVV10+SOC single point with band energies (22 atoms, 8 k-points, bands at 10 k-points): 85 s on 16 vCPUs (Intel Xeon).", "Together these used 4.2 vCPU-hours."]}}